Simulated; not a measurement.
{"formula": "ScTaS4", "space_group": "P2/m", "property": "relaxed structure and formation energy", "method": {"name": "r²SCAN+rVV10", "program": "dft", "known_error": "On layered crystals in our tests, it missed measured formation enthalpies by 0.08 eV per atom and volumes by 1.9% on average. Its competing phases and elements may have used one too. Put on one zero, their energies agreed within 0.13 meV per atom in nine of ten, but about one magnetic run in fifty ended in another state."}, "notes": ["A learned potential took the relaxation's first steps, and DFT finished it. No distortion of lower symmetry was looked for, except any that an order of spins or orbitals brings, so the crystal may be unstable against one.", "The values with spin–orbit coupling rest on a further run, with no atom moved. All the others leave it out.", "The hull is built from a list of measured and predicted phases of these elements, in the same method. Most of those were relaxed by a learned potential and then loosely by DFT, which in a few left the potential's cell as it was.", "In our tests the cohesive energies of 22 transition metals missed by 0.4 eV per atom on average, and a compound carries its elements' errors in proportion.", "A label such as S1 counts that element's sites, in the structure's order.", "Our list of phases has no other structure of this formula, so none was compared."], "caution": "Some of these results are doubtful; see the notes after them.", "values": {"formation_energy_eV_per_atom": -1.528, "energy_above_hull_meV_per_atom": 18, "cohesive_energy_eV_per_atom": 5.67, "band_gap_eV": 0.31, "gap_is_direct": false, "least_direct_gap_eV": 0.44, "density_g_per_cm3": 4.63, "volume_Å3_per_atom": 21.18, "magnetic_order": "none", "formation_energy_with_spin_orbit_eV_per_atom": -1.526, "band_gap_with_spin_orbit_eV": 0.28, "least_direct_gap_with_spin_orbit_eV": 0.4, "dimensions_of_bonding": 2, "is_polar": false, "nearest_neighbours_Å": {"Ta–S": 2.42, "Sc–S": 2.54}, "neighbours": {"Sc": "6 S (4 at 2.54 and 2 at 2.58 Å) [ScS₆ octahedron, angles 86 to 94°]", "Ta": "6 S (2 at 2.42 and 4 at 2.47 Å) [TaS₆ octahedron]", "S1": "2 Ta at 2.47 Å and 1 Sc at 2.58 Å", "S2": "1 Ta at 2.42 Å and 2 Sc at 2.54 Å"}, "shortest_distances_of_other_pairs_Å": {"Sc–Sc": 3.54, "Ta–Ta": 3.54, "Sc–Ta": 3.58}, "lowest_mixture_of_other_formulas": [{"formula": "Sc2S3", "space_group": "Fddd", "share_of_atoms": 0.417, "formation_energy_eV_per_atom": -2.215, "structure_is_from": "the Materials Project"}, {"formula": "TaS3", "space_group": "P2_1/m", "share_of_atoms": 0.333, "formation_energy_eV_per_atom": -0.964, "structure_is_from": "the Materials Project"}, {"formula": "TaS2", "space_group": "P6_3/mmc", "share_of_atoms": 0.25, "formation_energy_eV_per_atom": -1.209, "structure_is_from": "the Materials Project"}], "energy_above_that_mixture_meV_per_atom": 18}, "structure": {"cell": {"a": 6.214, "b": 3.538, "c": 5.781, "beta": 90.02}, "sites": [["Sc", "1a", 0, 0, 0], ["Ta", "1e", 0.5, 0.5, 0], ["S", "2m", 0.3451, 0, 0.2476], ["S", "2n", 0.1837, 0.5, 0.755]], "relaxed_in": "r²SCAN+rVV10", "before_relaxation": {"source": "a calculated one from the Alexandria database", "space_group": "P2/m", "cell": {"a": 6.247, "b": 3.555, "c": 6.365, "beta": 90.56}, "sites": [["Sc", "1a", 0, 0, 0], ["Ta", "1e", 0.5, 0.5, 0], ["S", "2m", 0.3475, 0, 0.2266], ["S", "2n", 0.1817, 0.5, 0.7762]]}}, "notes_on_the_results": {"notes": ["With a gap as narrow as this crystal's, r²SCAN+rVV10 can put the wrong valley lowest, as it does in Ge.", "Through its 6 S, Sc shares edges with 2 Sc and 4 Ta. Through its 6 S, Ta shares edges with 4 Sc and 2 Ta.", "The strongest bonds, judged by their lengths, form layers, and the shortest contact between those is S–S at 3.49 Å.", "The formation energy is relative to hcp Sc (ferromagnetic in r²SCAN+rVV10, unlike the real metal; the moments lower that metal by about 40 meV per Sc atom), bcc Ta and orthorhombic S₈.", "No moments survive from a start with parallel spins.", "The band gap is indirect, from a point near k = (0, 0.1, 0) to the zone-boundary point k = (0, 0, 0.5). The least direct gap lies at Γ. Here k is in the reciprocal axes of the conventional cell.", "In r²SCAN+rVV10, a gap as narrow as this crystal's is often half the real one, or less."]}, "run_times": {"relaxation_and_ground_state": ["The learned potential PET-MAD, first guess at the structure, which DFT may not use (6 atoms): 13 s on 4 vCPUs (AMD EPYC).", "r²SCAN+rVV10 single point, 5 runs (6 atoms): from 6 s (90 k-points) to 16 s (384 k-points) on 4 vCPUs (AMD EPYC), summing to 50 s.", "r²SCAN+rVV10 relaxation, 2 runs (6 atoms): 12 s (128 k-points, 8 steps) and 12 s (288 k-points, 5 steps) on 16 vCPUs (AMD EPYC).", "r²SCAN+rVV10 single point with band energies (6 atoms, 168 k-points, bands at 288 k-points): 8 s on 16 vCPUs (AMD EPYC).", "r²SCAN+rVV10 single point with band energies, 2 runs (6 atoms, 168 k-points): 10 s (bands at 10 k-points) and 12 s (bands at 51 k-points) on 4 vCPUs (AMD EPYC).", "r²SCAN+rVV10+SOC single point with band energies (6 atoms, 90 k-points, bands at 14 k-points): 7 s on 16 vCPUs (AMD EPYC).", "Together these used 16 vCPU-minutes."]}}